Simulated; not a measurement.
{"formula": "MnAl2O4", "space_group": "Fd-3m", "property": "relaxed structure and ground state", "method": {"name": "revPBE+D3", "program": "dft", "in_general": "The crystal is relaxed with density functional theory in a plane-wave PAW code, using revPBE+D3, with spin. That is revPBE, a GGA functional, with the D3(BJ) correction for dispersion forces. DFT starts from a learned potential's guess (PET-MAD or PET-OMat) where that lies near the starting structure, and from the starting structure too where the guess goes far. A few collinear magnetic orders are tried wherever a moment survives, and the relaxation keeps the starting symmetry unless such an order lowers it. All this is at 0 K, for perfectly ordered crystals, without zero-point energy, spin–orbit coupling or a Hubbard U."}, "caution": "Some of these results are doubtful; see the notes after them.", "structure": {"origin_choice": 2, "cell": {"a": 8.207}, "sites": [["Mn", "8a", 0.125, 0.125, 0.125], ["Al", "16d", 0.5, 0.5, 0.5], ["O", "32e", 0.2658, 0.2658, 0.2658]], "relaxed_in": "revPBE+D3", "starting_structure": "a calculated one from the Materials Project", "before_relaxation": {"space_group": "Fd-3m", "origin_choice": 2, "cell": {"a": 8.187}, "sites": [["Mn", "8a", 0.125, 0.125, 0.125], ["Al", "16d", 0.5, 0.5, 0.5], ["O", "32e", 0.2664, 0.2664, 0.2664]]}}, "values": {"volume_Å3_per_atom": 9.87, "density_g_per_cm3": 4.16, "formation_energy_eV_per_atom": -2.582, "band_gap_eV": 2.46, "least_direct_gap_eV": 2.46, "magnetic_order": "antiferromagnetic", "net_spin_moment_μB_per_formula_unit": 0.0, "largest_atomic_spin_moment_μB": 3.85}, "notes_on_the_results": {"notes": ["Relaxed MnAl₂O₄: space group Fd-3m, 14 atoms in the primitive cell, 9.87 Å³ per atom, 4.16 g/cm³", "Neighbours: Mn has 4 O at 2.00 Å [MnO₄ tetrahedron]. Al has 6 O at 1.93 Å [AlO₆ octahedron, angles 82 to 98°]. O has 3 Al at 1.93 Å and 1 Mn at 2.00 Å. The shortest Al–Al distance is 2.90 Å, Mn–Al 3.40 Å and Mn–Mn 3.55 Å.", "Formation energy: −2.582 eV per atom, from antiferromagnetic γ-Mn (space group I4/mmm, not its usual form), fcc Al (space group Fm-3m) and O₂ molecules.", "D3's coefficients for Mn aren't steady in this crystal. As its lengths go from 85% to 102%, their change moves D3's energy by 125 meV per atom, by the program s-dftd3. In our tests of HSE06+D3, crystals in which it moved by over 8 meV per atom typically came out 2% larger in volume than in r²SCAN+rVV10, and others 3% smaller. So this cell and its energy may be false.", "Magnetism: antiferromagnetic, with no net moment. Spins are opposed in all of the Mn–Mn pairs at 3.55 Å. The spins form alternating (100) layers, 2.1 Å apart. The moments within atomic spheres, whose radii are about 0.4 of each atom's shortest bond and so grow with it, are Mn ±3.85, O ±0.05 μB.", "This is the lowest state found from five collinear starts. On the structure relaxed from parallel spins, rougher runs with fewer k-points give the states these energies in meV per Mn, by the share of Mn–Mn pairs that are opposed: this order (all at 3.55 Å), −52; 3/4 at 3.55 Å, −44; half at 3.55 Å, −33; 1/4 at 3.55 Å, −18.6; parallel, 0. With the full k-points, and relaxed only where that promised a gain, this state lies 52 meV per Mn below parallel spins. This order promised next to none, so its structure is the one to which the parallel start relaxed.", "Band gap (revPBE+D3): 2.46 eV, direct, at Γ. The valence bands are as high at a point near k = (0.29, 0.29, 0), to within 0.01 eV. Here k is in the reciprocal axes of the conventional cell."], "on_the_method": {"caveats": ["D3's coefficients for Mn aren't steady in this crystal. As its lengths go from 85% to 102%, their change moves D3's energy by 125 meV per atom, by the program s-dftd3. In our tests of HSE06+D3, crystals in which it moved by over 8 meV per atom typically came out 2% larger in volume than in r²SCAN+rVV10, and others 3% smaller. So this cell and its energy may be false.", "D3's coefficients change steeply with this crystal's size, which may have given it a false cell, energy, modulus or magnetic order."]}}, "run_times": {"this_calculation": ["revPBE+D3 single point, 8 runs (spin-polarised): from 4 s (14 atoms, 4×4×4 k-mesh) to 11 s (14 atoms, 7×7×7 k-mesh) on 4 vCPUs, summing to 46 s.", "revPBE+D3 relaxation (14 atoms, 4×4×4 k-mesh, spin-polarised, 5 steps): 6 s on 4 vCPUs (AMD EPYC).", "revPBE+D3 single point with band energies, 2 runs (14 atoms, 7×7×7 k-mesh, spin-polarised): 9 s (bands at 9 k-points) and 12 s (bands at 33 k-points) on 4 vCPUs (AMD EPYC).", "s-dftd3, D3 dispersion energies at several volumes (14 atoms): 1 s on 4 vCPUs (AMD EPYC).", "Together these used 4.9 vCPU-minutes."]}}